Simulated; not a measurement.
{"formula": "CaF2", "space_group": "Fm-3m", "property": "Seebeck coefficient against doping and temperature", "of": {"carriers": "electrons"}, "method": {"name": "Boltzmann equation at a constant relaxation time, on r²SCAN's bands with spin–orbit coupling", "program": "The DFT code and BoltzTraP2 26.3.1", "known_error": "In our only tests with gaps over 1 eV in r²SCAN, on three oxides and TiCoSb, whose gaps reach 2.2 eV, it fell short of all 14 measured coefficients, typically by a third."}, "notes": ["BoltzTraP2 interpolated the bands from 449 k-points that symmetry leaves distinct, and misses further points near the edges by about 1 meV.", "Each mass is that of one parabolic band with as many electrons and the same conductivity or Seebeck coefficient.", "While one sign of carrier conducts, the coefficient depends on how the relaxation time changes with energy, and not on its length. The second set of values has scattering in proportion to the density of states, which in doped crystals missed measurements by more, nearly always falling short, and sometimes had the wrong sign.", "The highest power factor is sought among the dopings of 10¹⁷ to 10²¹ per cm³ that give the coefficient the carriers' own sign, and leave the Fermi level within 0.5 eV of the gap.", "Doping only moves the Fermi level in the static crystal's bands, which is crude at 10²¹ per cm³. Phonon drag and polarons are left out, and whether the crystal can be so doped or so heated isn't calculated.", "The remaining notes are on the crystal's structure and ground state.", "The gap of a halide in r²SCAN is typically 25 to 35% too narrow, by our tests."], "caution": "Some of these results are doubtful; see the notes after them.", "values": {"net_doping_per_cm3": [1e+18, 1e+19, 1e+20, 1e+21], "seebeck_coefficient_microvolt_per_K": {"300 K": [-420, -228, -76, null], "600 K": [-510, -314, -136, null], "900 K": [-563, -366, -180, null]}, "seebeck_coefficient_with_scattering_by_density_of_states_microvolt_per_K": {"300 K": [-371, -185, -51, null], "600 K": [-462, -268, -99, null], "900 K": [-514, -318, -136, null]}, "conductivity_over_relaxation_time_1e18_per_ohm_m_s": {"300 K": [0.049, 0.49, 4.8, null], "600 K": [0.048, 0.48, 4.7, null], "900 K": [0.047, 0.47, 4.6, null]}, "fermi_level_above_the_conduction_band_bottom_eV": {"300 K": [-0.06, 0.01, 0.13, null], "600 K": [-0.18, -0.05, 0.12, null], "900 K": [-0.31, -0.13, 0.09, null]}, "conductivity_mass_in_electron_masses": {"300 K": [0.57, 0.57, 0.59, null], "600 K": [0.58, 0.58, 0.6, null], "900 K": [0.6, 0.6, 0.61, null]}, "seebeck_mass_in_electron_masses": {"300 K": [0.56, 0.56, 0.57, null], "600 K": [0.57, 0.57, 0.57, null], "900 K": [0.57, 0.57, 0.58, null]}, "highest_power_factor_over_relaxation_time_1e10_W_per_m_K2_s": {"300 K": 3.1, "600 K": 8.7, "900 K": 16}, "doping_at_that_power_factor_per_cm3": {"300 K": 4e+19, "600 K": 1e+20, "900 K": 2e+20}, "seebeck_coefficient_at_that_power_factor_microvolt_per_K": {"300 K": -130, "600 K": -133, "900 K": -132}, "gap_of_these_bands_eV": 8.03}, "structure": {"cell": {"a": 5.439}, "sites": [["Ca", "4a", 0, 0, 0], ["F", "8c", 0.25, 0.25, 0.25]], "relaxed_in": "r²SCAN", "starting_structure": "a calculated one from the Open Quantum Materials Database"}, "ground_state": {"method": "r²SCAN", "program": "dft", "energy_above_hull_meV_per_atom": 0, "magnetic_order": "none"}, "notes_on_the_results": {"notes": ["The bands have a gap of 8.03 eV, against a gap of 8.03 eV without spin–orbit coupling.", "Within 0.3 eV of their bottom, the conduction bands have minima at Γ (one valley).", "A null Seebeck coefficient at one doping is where the Fermi level would lie over 0.5 eV beyond the gap, which wasn't calculated.", "The remaining notes are on the crystal's structure and ground state.", "The crystal's relaxation began in space group Immm with 3 atoms in the primitive cell, and ended within 0.03 Å of the higher symmetry of space group Fm-3m.", "Only estimates put some other structures of this formula higher, so one may still be lower. They rest partly on a stored DFT result in the DFT code's r²SCAN+rVV10, shifted by a fit to the scale of the DFT code's r²SCAN, and partly on a structure that a learned potential relaxed, and DFT didn't."]}, "run_times": {"this_property": ["r²SCAN+SOC single point with band energies, 2 runs (3 atoms, 6×6×6 k-mesh): 6 s (bands at 21 k-points) and 11 s (bands at 171 k-points) on 4 vCPUs (Intel Xeon).", "r²SCAN+SOC single point with band energies (3 atoms, 6×6×6 k-mesh, bands at 297 k-points): 5 s on 16 vCPUs (AMD EPYC).", "BoltzTraP2, band interpolation and Boltzmann transport (3 atoms, 5 bands, 449 irreducible k-points): 16 s on 4 vCPUs (AMD EPYC).", "BoltzTraP2, band interpolation and search for valleys (3 atoms, 5 bands, 449 irreducible k-points): 8 s on 4 vCPUs (AMD EPYC).", "Together these used 4.1 vCPU-minutes."]}}